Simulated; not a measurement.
{"formula": "EuPdPb2", "space_group": "Cmcm", "property": "magnetic ground state among collinear orders", "method": {"name": "r²SCAN", "program": "dft", "known_error": "On compounds whose moments are Eu's in our tests, it told rightly whether a magnet has a net moment or is an antiferromagnet in 40 of 65, gave a net moment to 25 of the 51 antiferromagnets, and gave moments to all 6 that have no magnetic order. Its competing phases and elements may have used one too. Put on one zero, their energies agreed within 0.13 meV per atom in nine of ten, but about one magnetic run in fifty ended in another state."}, "notes": ["The moments are spins alone, and a site's is that within a sphere whose radius is about 0.4 of its atom's shortest bond.", "The values with spin–orbit coupling rest on a further run, with no atom moved and the spins started along c. All the others leave it out.", "r²SCAN puts Eu's filled 4f levels too high, which narrows the gap of a compound of divalent Eu or closes it, and its volume can be 5% too small.", "r²SCAN can choose the wrong magnetic order in a metal."], "caution": "Some of these results are doubtful; see the notes after them.", "values": {"magnetic_order": "antiferromagnetic", "kind_of_order_is_decided_in_this_method": false, "net_moment_μB_per_formula_unit": 0.0, "site_moments_μB": {"Eu": [6.88, -6.88]}, "with_spin_orbit": {"sizes_of_spin_moments_μB": {"Eu": 6.83}}, "without_it_on_the_same_k_points": {"sizes_of_spin_moments_μB": {"Eu": 6.88}}, "list_of_orders": [{"order": "parallel spins", "energy_meV_per_magnetic_atom": 0}, {"order": "the ground state's order (spins opposed in half of the Eu–Eu pairs at 4.20 Å, none at 4.60 Å, half at 6.14 Å and none at 6.30 Å)", "energy_meV_per_magnetic_atom": 2.4}, {"order": "spins opposed in half of the Eu–Eu pairs at 4.20 Å, all at 4.60 Å, half at 6.14 Å and half at 6.30 Å", "energy_meV_per_magnetic_atom": 4.2}, {"order": "spins opposed in half of the Eu–Eu pairs at 4.20 Å, none at 4.60 Å, half at 6.14 Å and all at 6.30 Å", "energy_meV_per_magnetic_atom": 4.5}, {"order": "spins opposed in all of the Eu–Eu pairs at 4.20 Å, none at 4.60 Å, all at 6.14 Å and none at 6.30 Å", "energy_meV_per_magnetic_atom": 6.3}]}, "structure": {"cell": {"a": 4.608, "b": 11.674, "c": 7.723}, "sites": [["Eu", "4c", 0, 0.0726, 0.25], ["Pd", "4c", 0, 0.8013, 0.25], ["Pb", "8f", 0, 0.3575, 0.0443]], "relaxed_in": "r²SCAN", "starting_structure": "a calculated one from the Open Quantum Materials Database"}, "ground_state": {"method": "r²SCAN", "program": "dft", "energy_above_hull_meV_per_atom": 0}, "notes_on_the_results": {"notes": ["By their coarse meshes of k-points, the list's energies can be several meV off.", "The magnetic order is undecided, since the lowest states are too close to rank with confidence. One of them has a net moment of 7.0 μB per formula unit, and the values are for another. Spins are opposed in half of the Eu–Eu pairs at 4.22 Å and in none at 4.61 Å. The spins form (001) layers 3.9 Å apart, two up and two down.", "This is the lowest state found from nine collinear starts. The list's distances and energies, per Eu, are from rougher runs with fewer k-points, on the structure relaxed from parallel spins. With the two compared states relaxed and with the full k-points, this state lies 0.7 meV per Eu below parallel spins. The list leaves out further states, from +4.9 up.", "In its magnetic order, a distortion strains the crystal by up to 0.3%, which is averaged out in the structure that is given.", "Spin–orbit coupling takes the ground state's density of states at the Fermi level from 0.45 to 0.58 per eV per atom."]}}